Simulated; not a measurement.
{"formula": "Cr3RuRh4", "space_group": "I4/mmm", "property": "magnetocrystalline anisotropy and orbital moments", "method": {"name": "r²SCAN with spin–orbit coupling, in the projected form, by second variation, summed by tetrahedra", "program": "dft", "known_error": "On 20 ferromagnetic metals in our tests, given their measured structures and orders, it had the measured easy direction for 16 and the anisotropy constant within a factor of two for 10, but another order can reverse its sign. r²SCAN has no unique form for spins that can tilt. On 60 random magnets with small cells, in the DFT code but with smearing, older PAW data and coarser k-meshes, the spin–orbit part in its multicollinear form, which we trust less, differed from the projected form's by a median of 21%, and had the other sign for 6. In the projected form, second variation came within 10% of self-consistent runs for 56 of the 58 of those that had both."}, "notes": ["The anisotropy is for 0 K, and includes the dipolar energy. We haven't tested the orbital moments against measurements.", "The remaining notes are on the crystal's structure and ground state.", "r²SCAN can give a metal moments that are too large, or that the real one lacks, and can choose the wrong order.", "r²SCAN's large moments on Cr made several metals' volumes over 5% too large in our tests."], "caution": "The crystal's structure or ground state is in some doubt; see the notes after the results.", "structure": {"cell": {"a": 3.805, "c": 15.028}, "sites": [["Cr", "2a", 0, 0, 0], ["Cr", "4e", 0, 0, 0.2494], ["Ru", "2b", 0, 0, 0.5], ["Rh", "8g", 0, 0.5, 0.1246]], "relaxed_in": "r²SCAN", "starting_structure": "a calculated one from the Alexandria database"}, "values": {"anisotropy_constant_MJ_per_m3": -1.72, "anisotropy_energy_meV_per_magnetic_atom": -0.29, "easy_plane_at_right_angles_to": "c", "direction_is_clear_of_the_k_point_error": true, "orbital_moments_μB": {"spins along c": {"Cr1": -0.003, "Cr2": -0.003, "Ru": 0.063, "Rh": 0.017}, "spins along a": {"Cr1": 0.004, "Cr2": 0.009, "Ru": 0.06, "Rh": 0.021}}}, "ground_state": {"method": "r²SCAN", "program": "dft", "energy_above_hull_meV_per_atom": null, "magnetic_order": "antiferromagnetic"}, "notes_on_the_results": {"notes": ["In the calculated order, spins are opposed in all of the Cr1–Ru pairs at 2.69 Å and in all of the Cr2–Cr2 pairs at 2.69 Å. An element's sites are numbered as they come in the structure. The real crystal's pattern can be another.", "Spin–orbit coupling is added to the collinear state by second variation. In r²SCAN the spin moments within atomic spheres are Cr1 ±2.75, Cr2 ±2.89, Ru ±1.23, Rh ±0.21 μB. The magnetic atoms are taken to be those of Cr1, Cr2 and Ru.", "The spins lie in the plane at right angles to c. Along c they cost 0.293 meV per magnetic atom more, so K = −1.72 MJ/m³, to within about 0.03 from the k-points and how they are summed.", "In meV per magnetic atom, the energy along a less that along c is made of −0.329 from spin–orbit coupling in second variation with smearing, −0.002 from removing the smearing and +0.038 from the dipolar fields between the atoms (without a sample's shape). Half the change in each element's spin–orbit energy is Cr +0.047, Ru −0.034, Rh −0.339. That splits what two elements cause together equally between them, and would add up to the first part if second order were exact.", "Orbital moments are means over a site's atoms, projected on orthogonalised (Löwdin) atomic orbitals, in second variation, and positive where parallel to the atom's spin.", "The dipolar part is summed over the spin density of the run without spin–orbit coupling. It leaves out each atom's field on itself, taking an atom to be all the points that lie nearest to it. With touching spheres as the atoms, it would be +0.039 meV per magnetic atom, in place of +0.038.", "In its projected form, r²SCAN sees the spin density only along the direction that is being tested, so a tilt of the spins away from that direction has no exchange field.", "The finest k-mesh has 1,600 points. The directions' energies are summed on it by tetrahedra, which have no smearing but converge more slowly with the k-mesh. The density, the spin and orbital moments and the elements' shares have a Gaussian smearing of 0.1 eV. The PAW data and the cutoff, of 528 eV, are the defaults of the DFT code.", "The remaining notes are on the crystal's structure and ground state.", "The ground state leaves out spin–orbit coupling, which is strong on Ru, and can change or remove the moments, and with them the order and any gap.", "The energy above the hull isn't given."]}, "run_times": {"this_property": ["r²SCAN single point (16 atoms, 200 k-points, spin-polarised): 31 s on 8 vCPUs (Intel Xeon).", "NumPy and SciPy, dipolar sum over the spin density: 10 s on 8 vCPUs (Intel Xeon).", "r²SCAN single point with force-theorem magnetic anisotropy, continued from the converged state (16 atoms, 200 k-points, 1,600-point k-mesh for the non-self-consistent bands, spin-polarised): 6.2 min on 8 vCPUs (Intel Xeon).", "Together these used 55 vCPU-minutes."]}}